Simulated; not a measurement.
{"formula": "W", "space_group": "Im-3m", "property": "orbital make-up of the electronic states", "method": {"name": "r²SCAN, with Löwdin's projections of the states", "program": "our DFT code", "known_error": "In our tests on 61 crystals, our DFT code and VASP agreed within 0.05 eV on a centre and 1 point on a share nine times in ten, but another choice of orbitals often changes a share by 10 to 60% of itself, and typically moves a centre by 0.1 eV, or by 0.3 for an early metal's d and 0.7 for a metal's p."}, "notes": ["Our DFT code projects the states on free atoms' orbitals, made orthogonal by Löwdin's method, and our own script averages over energy, so counts and shares are approximate.", "A shell's centre is the mean energy of the middle 80% of its filled states, over all its element's atoms, and its marks are the means around their 10% and 90% points. Its count includes its share of the bonds, so a formally empty shell has one too.", "Energies are from the Fermi level, and states are counted down to −17 eV. A shell may have gaps between its marks, so its centre is a mean and needn't be a level. Weight in a distant band can pull a mark far out, and the centre too.", "Densities of states are of both spins, and are converged to about 5%, except beside narrow peaks and in dips. Those at the Fermi level are averaged over about 0.1 eV, so beside a steep edge they take in its tail.", "The rest of the states lies in shells that aren't named, such as most elements' outer s, or in no orbital, as between the atoms. Most metals' empty p shells aren't projected on, so their neighbours' counts and shares take in part of that weight.", "These states are calculated without spin–orbit coupling, which would split W 5d."], "structure": {"cell": {"a": 3.169}, "sites": [["W", "2a", 0, 0, 0]], "relaxed_in": "r²SCAN", "starting_structure": "a measured one from the Crystallography Open Database"}, "values": {"filled_shells": {"W 5d": {"electrons_per_atom": 4.9, "centre_eV": -3.28, "lower_mark_eV": -5.6, "upper_mark_eV": -1.4}}, "states_at_the_fermi_level_per_eV_per_atom": 0.38, "mean_states_per_eV_per_atom_in_ranges_from_the_fermi_level": {"−1.5 to 0 eV": 0.42, "−0.3 to 0 eV": 0.35, "0 to 0.3 eV": 0.45, "0 to 1.5 eV": 0.65}, "shares_at_the_fermi_level_percent": {"W 5d": 85, "the rest": 15}, "states_at_the_fermi_level_per_eV_per_atom_of_its_element": {"W 5d": 0.32}}, "ground_state": {"method": "r²SCAN", "program": "our DFT code", "energy_above_hull_meV_per_atom": 0, "magnetic_order": "none"}, "notes_on_the_results": {"notes": ["Within 1.5 eV of the Fermi level the density of states, per eV and atom and averaged over about 0.1 eV, is highest (0.90) at the lower end of that range. Within 1.5 eV of the Fermi level it is lowest (0.33) at −0.45 eV."]}, "run_times": {"this_property": ["Our DFT code, r²SCAN single point with density of states (1 atom, 16×16×16 k-mesh, 29×29×29 k-mesh for the density of states): 5 s on 4 vCPUs (AMD EPYC)."]}}